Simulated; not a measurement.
{"formula": "FrCu2Cl6", "space_group": "C2/m", "property": "magnetic ordering temperature, exchange couplings and magnons", "method": {"name": "r²SCAN+rVV10 fit to collinear orders' energies, with a classical Monte Carlo", "program": "The DFT code and UppASD 6.0.2", "known_error": "Our tests had too few crystals with such spins to give its error."}, "notes": ["These values belong to the calculated collinear order, which may well not be the real one, and another order would have others.", "The couplings are from the energies of collinear orders, with the relaxed crystal held. 14 runs were made, in cells of up to 18 atoms. The k-meshes have 40 to 75 points.", "The Curie–Weiss temperature is much rougher than an ordering temperature, and can have the wrong sign where couplings compete.", "With the same couplings, quantum spins S would have mean-field and Curie–Weiss temperatures (S + 1)/S times as large as these classical ones.", "The values leave out spin–orbit coupling.", "The remaining notes are on the crystal's structure and ground state.", "Nearly all the compounds of Fr from which the hull is built are copies of like elements' compounds, so a missing competing phase is likelier than usual.", "r²SCAN binds monovalent Cu in halides too weakly against divalent Cu and the metal, by 0.3 to 0.5 eV for each Cu atom in our tests against measurement. So it makes the real CuCl, CuBr and CuI unstable, and halides with less Cu too stable.", "r²SCAN+rVV10 can choose the wrong magnetic order, or give one to a crystal that really has none."], "caution": "Some of these results are doubtful; see the notes after them.", "structure": {"cell": {"a": 10.344, "b": 5.895, "c": 7.585, "beta": 97.63}, "sites": [["Fr", "2a", 0, 0, 0], ["Cu", "4i", 0.357, 0, 0.5786], ["Cl", "4i", 0.1532, 0, 0.4535], ["Cl", "4i", 0.4296, 0, 0.3127], ["Cl", "4i", 0.3112, 0, 0.8516]], "relaxed_in": "r²SCAN+rVV10", "starting_structure": "a guess, made by putting other elements into another crystal's structure, with its cell estimated from like compounds, by learned potentials and a fit to DFT's volumes"}, "values": {"neel_temperature_K": null}, "ground_state": {"method": "r²SCAN+rVV10", "program": "dft", "energy_above_hull_meV_per_atom": 10, "magnetic_order": "antiferromagnetic"}, "notes_on_the_results": {"notes": ["The fit is too poor for any of the figures below to be given as a value. Such a misfit comes from couplings of more than two spins, from orbitals that are filled differently in different orders, or from longer couplings than could be fitted.", "They are fitted to E = −Σ J e·e over pairs of unit vectors, so a positive J favours parallel spins. There are 6 couplings, out to 6.8 Å, which take in those of longer bonds. Of the couplings, 4 are too small to tell from none, and taken as none. The fit misses the energies by 3.1 meV per spin, where those energies span 31 meV per spin. The spins are Cu 0.5 μB, by the orders' net moments.", "The chief couplings in meV, each with the first atom's number of such neighbours and how their spins lie: Cu–Cu +25.2 (1 at 3.33 Å, parallel), −3.9 (1 at 6.68 Å, opposed).", "All of one atom's couplings add up to: Cu +29.1 meV. In such a sum each counts as positive where it favours this order. In the model, parallel spins lie 3.9 meV per spin above this order, with the structure held.", "In the model this order is stable against every small turn, so no spiral, canting or other order lies lower.", "In a classical Monte Carlo (UppASD) it orders at 2.8 K, against 112 K in mean field. Its couplings of over a twentieth of the strongest join the spins only into chains. The Monte Carlo's figure then rests on what little holds the order together, and on the shape of the sample that was simulated, so it isn't given as a value. Whether and where the real crystal orders would also depend on quantum fluctuations and on the anisotropy, which is left out. The Curie–Weiss temperature is +82 K for these classical spins.", "Magnons, by UppASD's linear spin-wave theory without anisotropy: their band is 216 meV wide, and long waves travel at 17 km/s in the fastest direction. The long waves' speed in the slowest direction couldn't be settled.", "The remaining notes are on the crystal's structure and ground state.", "The crystal's relaxation moved far from the starting structure.", "In r²SCAN+rVV10, a gap as narrow as this crystal's is often half the real one, or less."]}, "run_times": {"this_property": ["r²SCAN+rVV10 single point, 12 runs (18 atoms, spin-polarised): from 26 s (40 k-points) to 68 s (48 k-points) on 16 vCPUs, summing to 8.7 min.", "r²SCAN+rVV10 single point, 2 runs (9 atoms, 75 k-points, spin-polarised): 1.8 to 2.8 min each on 4 vCPUs (Intel Xeon).", "UppASD, classical Heisenberg Monte Carlo temperature scan with the model's ground state and spin waves (4 spins and 4 couplings per cell, supercells of some thousands of spins): 30 s on 16 vCPUs (AMD EPYC).", "Together these used 2.7 vCPU-hours."]}}